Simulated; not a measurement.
{"formula": "Sr3Cu2Zn2As4", "space_group": "P-3m1", "property": "electronic permittivity and Born charges", "method": {"name": "HSE06 perturbation theory, with the ions held, on the structure from r²SCAN", "program": "dft", "known_error": "In our tests of HSE06 on 19 crystals without moments, the electronic permittivity was typically 2% from the measured one, and at worst 35% too low."}, "notes": ["HSE06, or a U, can also open a gap in a crystal that is really a metal, and an insulator's response then doesn't apply to it.", "The structure's stability wasn't tested in HSE06."], "caution": "Some of these results are doubtful; see the notes after them.", "values": {"electronic_permittivity": null, "refractive_index": null, "principal_refractive_indices": null, "birefringence": null, "reflectance_below_the_gap": null, "electronic_polarisability_Å3_per_formula_unit": null, "electronic_permittivity_tensor": null, "born_charges_e": null}, "structure": {"cell": {"a": 4.236, "c": 15.816}, "sites": [["Sr", "1a", 0, 0, 0], ["Sr", "2c", 0, 0, 0.271], ["Cu", "2d", "1/3", "2/3", 0.1364], ["Zn", "2d", "1/3", "2/3", 0.5593], ["As", "2d", "1/3", "2/3", 0.3957], ["As", "2d", "1/3", "2/3", 0.8645]], "relaxed_in": "r²SCAN", "starting_structure": "a calculated one from the Open Quantum Materials Database"}, "ground_state": {"method": "r²SCAN", "program": "dft", "energy_above_hull_meV_per_atom": 0, "magnetic_order": "none"}, "notes_on_the_results": {"notes": ["The numbers that follow are only as calculated, and are too unsure to count as results. The response to a field didn't converge with the k-points of our usual mesh, and no finer one was run.", "Electronic permittivity ε∞, with the ions held: 10.20 in the plane of a and b and 8.34 along c, with a mean of 9.58. Well below the gap and above the vibrations, the mean gives a refractive index of 3.096, and the birefringence is 0.306, with the lower index for a field along c.", "Born charges in e, as means over directions: Sr1 +2.58 (principal values +2.21, +2.21 and +3.31), Sr2 +2.50 (principal values +2.16, +2.16 and +3.18), Cu +0.41 (principal values −0.35, +0.79 and +0.79), Zn +1.84 (principal values +1.35, +2.08 and +2.08), As1 −3.08, As2 −2.96.", "The crystal has no gap in r²SCAN, and a separate run found one of 0.51 eV in HSE06.", "Where the gap without exact exchange is narrow or closed, as it is here, HSE06's electronic permittivity can be far off.", "The remaining notes are on the crystal's structure and ground state.", "The ground state's bands, in r²SCAN, touch or overlap only slightly, and that functional can close a real gap."]}, "run_times": {"this_property": ["HSE06 single point (11 atoms, 36 k-points): 15 s on 16 vCPUs (AMD EPYC).", "HSE06 DFPT permittivity and Born charges with their ground state (11 atoms, 36 k-points): 5.9 min on 32 vCPUs (AMD EPYC).", "Together these used 3.2 vCPU-hours."]}}